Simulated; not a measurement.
{"formula": "C12H16B2CaO6", "space_group": "P-1", "property": "electric field gradients and quadrupole couplings", "method": {"name": "r²SCAN+rVV10", "program": "dft", "known_error": "In our tests on 74 crystals, 83 quadrupole couplings of various elements lay typically 10% from the measured ones, and within 25% four times in five, though small ones can be far off."}, "notes": ["The gradients are for atoms at rest. Vzz is the tensor's principal value of largest size. A coupling is the size of eQVzz/h, for the isotope's tabulated quadrupole moment Q (Stone, IAEA, INDC(NDS)-0833, 2021). A site's number counts its element's sites in the structure's order.", "Our tests had no ²H. Where water or a CH₃, NH₃ or NH₄ group turns, a measured coupling is an average, and can be far smaller.", "The remaining notes are on the crystal's structure and ground state.", "The gap in r²SCAN+rVV10 is typically 20 to 30% too narrow, by our tests."], "caution": "The crystal's structure or ground state is in some doubt; see the notes after the results.", "structure": {"cell": {"a": 5.617, "b": 7.913, "c": 15.107, "alpha": 95.67, "beta": 93.29, "gamma": 91.17}, "sites": [["Ca", "2i", 0.0173, 0.2462, 0.4999], ["H", "2i", 0.021, 0.2517, 1.0005], ["H", "2i", 0.0711, 0.4958, 0.3471], ["H", "2i", 0.0818, 0.7624, 0.7409], ["H", "2i", 0.2265, 0.2396, 0.7318], ["H", "2i", 0.2301, 0.0013, 0.6351], ["H", "2i", 0.2123, 0.4882, 0.1183], ["H", "2i", 0.2522, 0.2034, 0.3196], ["H", "2i", 0.2006, 0.8522, 0.8959], ["H", "2i", 0.2953, 0.3418, 0.8891], ["H", "2i", 0.3245, 0.9421, 0.05], ["H", "2i", 0.3404, 0.5841, 0.2732], ["H", "2i", 0.397, 1.0414, 0.2078], ["H", "2i", 0.4699, 0.7444, 0.5869], ["H", "2i", 0.4076, 0.8044, 0.3873], ["H", "2i", 0.4464, 0.2745, 0.0305], ["H", "2i", 0.4891, 0.3773, 0.5366], ["B", "2i", 0.1373, 0.9721, 0.3555], ["B", "2i", 0.2804, 0.5296, 0.6168], ["C", "2i", 0.0095, 0.7935, 0.0694], ["C", "2i", 0.0901, 0.9109, 0.2515], ["C", "2i", 0.1037, 0.198, 0.7789], ["C", "2i", 0.1443, 0.2566, 0.8684], ["C", "2i", 0.2036, 0.9013, 0.0978], ["C", "2i", 0.2429, 0.9582, 0.1877], ["C", "2i", 0.2359, 0.7045, 0.7709], ["C", "2i", 0.3024, 0.756, 0.8597], ["C", "2i", 0.3608, 0.5823, 0.72], ["C", "2i", 0.3676, 0.4327, 0.1489], ["C", "2i", 0.4386, 0.4843, 0.2376], ["C", "2i", 0.4989, 0.3134, 0.0998], ["O", "2i", 0.0107, 0.5152, 0.5994], ["O", "2i", 0.0916, 0.0115, 0.5957], ["O", "2i", 0.2654, 0.143, 0.372], ["O", "2i", 0.2633, 0.8546, 0.4085], ["O", "2i", 0.3499, 0.6614, 0.5593], ["O", "2i", 0.3694, 0.3641, 0.5804]], "relaxed_in": "r²SCAN+rVV10", "starting_structure": "a measured one from the Crystallography Open Database"}, "values": {"sites": {"Ca": {"Vzz_1e21_V_per_m2": -1.76, "asymmetry": 0.36, "isotope": "43Ca", "quadrupole_coupling_size_MHz": 1.73, "highest_NQR_line_MHz": 0.366}, "H1": {"Vzz_1e21_V_per_m2": 2.88, "asymmetry": 0.07, "isotope": "2H", "quadrupole_coupling_size_MHz": 0.199, "highest_NQR_line_MHz": 0.153}, "H2": {"Vzz_1e21_V_per_m2": 4.4, "asymmetry": 0.06, "isotope": "2H", "quadrupole_coupling_size_MHz": 0.304, "highest_NQR_line_MHz": 0.233}, "H3": {"Vzz_1e21_V_per_m2": 2.94, "asymmetry": 0.05, "isotope": "2H", "quadrupole_coupling_size_MHz": 0.203, "highest_NQR_line_MHz": 0.155}, "H4": {"Vzz_1e21_V_per_m2": 2.83, "asymmetry": 0.06, "isotope": "2H", "quadrupole_coupling_size_MHz": 0.195, "highest_NQR_line_MHz": 0.149}, "H5": {"Vzz_1e21_V_per_m2": 4.45, "asymmetry": 0.06, "isotope": "2H", "quadrupole_coupling_size_MHz": 0.308, "highest_NQR_line_MHz": 0.235}, "H6": {"Vzz_1e21_V_per_m2": 2.85, "asymmetry": 0.06, "isotope": "2H", "quadrupole_coupling_size_MHz": 0.197, "highest_NQR_line_MHz": 0.151}, "H7": {"Vzz_1e21_V_per_m2": 4.32, "asymmetry": 0.08, "isotope": "2H", "quadrupole_coupling_size_MHz": 0.298, "highest_NQR_line_MHz": 0.229}, "H8": {"Vzz_1e21_V_per_m2": 2.84, "asymmetry": 0.05, "isotope": "2H", "quadrupole_coupling_size_MHz": 0.197, "highest_NQR_line_MHz": 0.15}, "H9": {"Vzz_1e21_V_per_m2": 2.85, "asymmetry": 0.06, "isotope": "2H", "quadrupole_coupling_size_MHz": 0.197, "highest_NQR_line_MHz": 0.151}, "H10": {"Vzz_1e21_V_per_m2": 2.9, "asymmetry": 0.06, "isotope": "2H", "quadrupole_coupling_size_MHz": 0.201, "highest_NQR_line_MHz": 0.153}, "H11": {"Vzz_1e21_V_per_m2": 2.84, "asymmetry": 0.03, "isotope": "2H", "quadrupole_coupling_size_MHz": 0.196, "highest_NQR_line_MHz": 0.148}, "H12": {"Vzz_1e21_V_per_m2": 2.82, "asymmetry": 0.07, "isotope": "2H", "quadrupole_coupling_size_MHz": 0.195, "highest_NQR_line_MHz": 0.15}, "H13": {"Vzz_1e21_V_per_m2": 3.48, "asymmetry": 0.08, "isotope": "2H", "quadrupole_coupling_size_MHz": 0.24, "highest_NQR_line_MHz": 0.185}, "H14": {"Vzz_1e21_V_per_m2": 4.03, "asymmetry": 0.07, "isotope": "2H", "quadrupole_coupling_size_MHz": 0.278, "highest_NQR_line_MHz": 0.214}, "H15": {"Vzz_1e21_V_per_m2": 2.89, "asymmetry": 0.07, "isotope": "2H", "quadrupole_coupling_size_MHz": 0.2, "highest_NQR_line_MHz": 0.153}, "H16": {"Vzz_1e21_V_per_m2": 3.37, "asymmetry": 0.08, "isotope": "2H", "quadrupole_coupling_size_MHz": 0.233, "highest_NQR_line_MHz": 0.179}, "B1": {"Vzz_1e21_V_per_m2": -1.4, "asymmetry": 0.4, "Vzz_axis": "towards a neighbouring C", "isotope": "11B", "quadrupole_coupling_size_MHz": 1.38, "highest_NQR_line_MHz": 0.706}, "B2": {"Vzz_1e21_V_per_m2": -1.34, "asymmetry": 0.23, "Vzz_axis": "towards a neighbouring C", "isotope": "11B", "quadrupole_coupling_size_MHz": 1.32, "highest_NQR_line_MHz": 0.666}, "C1": {"Vzz_1e21_V_per_m2": 2.91, "asymmetry": 0.17}, "C2": {"Vzz_1e21_V_per_m2": 4.02, "asymmetry": 0.52}, "C3": {"Vzz_1e21_V_per_m2": 2.97, "asymmetry": 0.2}, "C4": {"Vzz_1e21_V_per_m2": 3.15, "asymmetry": 0.11}, "C5": {"Vzz_1e21_V_per_m2": 2.98, "asymmetry": 0.24}, "C6": {"Vzz_1e21_V_per_m2": 3.02, "asymmetry": 0.16}, "C7": {"Vzz_1e21_V_per_m2": 2.88, "asymmetry": 0.27}, "C8": {"Vzz_1e21_V_per_m2": 3.14, "asymmetry": 0.15}, "C9": {"Vzz_1e21_V_per_m2": 4.17, "asymmetry": 0.54}, "C10": {"Vzz_1e21_V_per_m2": 3.22, "asymmetry": 0.09}, "C11": {"Vzz_1e21_V_per_m2": 2.86, "asymmetry": 0.25}, "C12": {"Vzz_1e21_V_per_m2": 2.92, "asymmetry": 0.16}, "O1": {"Vzz_1e21_V_per_m2": 12.8, "asymmetry": 0.71, "isotope": "17O", "quadrupole_coupling_size_MHz": 7.92, "highest_NQR_line_MHz": 2.2}, "O2": {"Vzz_1e21_V_per_m2": 13.1, "asymmetry": 0.68, "isotope": "17O", "quadrupole_coupling_size_MHz": 8.12, "highest_NQR_line_MHz": 2.26}, "O3": {"Vzz_1e21_V_per_m2": 12.6, "asymmetry": 0.76, "isotope": "17O", "quadrupole_coupling_size_MHz": 7.8, "highest_NQR_line_MHz": 2.15}, "O4": {"Vzz_1e21_V_per_m2": 12.4, "asymmetry": 0.75, "isotope": "17O", "quadrupole_coupling_size_MHz": 7.69, "highest_NQR_line_MHz": 2.12}, "O5": {"Vzz_1e21_V_per_m2": 10.9, "asymmetry": 0.74, "isotope": "17O", "quadrupole_coupling_size_MHz": 6.77, "highest_NQR_line_MHz": 1.87}, "O6": {"Vzz_1e21_V_per_m2": 10.9, "asymmetry": 0.73, "isotope": "17O", "quadrupole_coupling_size_MHz": 6.75, "highest_NQR_line_MHz": 1.87}}}, "ground_state": {"method": "r²SCAN+rVV10", "program": "dft", "energy_above_hull_meV_per_atom": 151, "magnetic_order": "none"}, "notes_on_the_results": {"notes": ["By Löwdin's projections, B1's p orbital along the axis of Vzz holds 0.74 electrons, and the two across it 0.55 each on average; B2's p orbital along the axis of Vzz holds 0.74 electrons, and the two across it 0.55 each on average. These counts move charge from anions to cations, so they compare only between sites with like neighbours, and to about 0.03 electron. In our tests an imbalance of under 0.2 electron followed the gradient poorly.", "The remaining notes are on the crystal's structure and ground state.", "The crystal's relaxation moved far from the starting structure.", "Its volume ends 7% smaller than in the measured structure from which it began. The calculation leaves out thermal and zero-point expansion."]}, "run_times": {"this_property": ["r²SCAN+rVV10 single point with electric field gradients (74 atoms, 60 k-points): 30 s on 16 vCPUs (AMD EPYC).", "r²SCAN+rVV10 single point (74 atoms, 60 k-points): 59 s on 16 vCPUs (AMD EPYC).", "Together these used 24 vCPU-minutes."]}}